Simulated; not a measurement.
{"formula": "Y2In3SnTe6", "space_group": "C2/m", "property": "relaxed structure and formation energy", "method": {"name": "r²SCAN+rVV10", "program": "dft"}, "notes": ["A learned potential took the relaxation's first steps, and DFT finished it. No distortion of lower symmetry was looked for, except any that an order of spins or orbitals brings, so the crystal may be unstable against one.", "The values with spin–orbit coupling rest on a further run, with no atom moved. All the others leave it out.", "The hull is built from a list of measured and predicted phases of these elements, in the same method. Most of those were relaxed by a learned potential and then loosely by DFT, which in a few left the potential's cell as it was.", "In our tests the cohesive energies of 22 transition metals missed by 0.4 eV per atom on average, and a compound carries its elements' errors in proportion.", "The states at the Fermi level are averaged over about 0.1 eV.", "A label such as In1 counts that element's sites, in the structure's order.", "The formation energy is relative to hcp Y (ferromagnetic in r²SCAN+rVV10, unlike the real metal; the moments lower that metal by about 40 meV per Y atom), fcc In, grey Sn and trigonal Te.", "Our list of phases has no other structure of this formula, so none was compared."], "structure": {"cell": {"a": 19.929, "b": 4.354, "c": 9.266, "beta": 105.8}, "sites": [["Y", "4i", 0.3324, 0, 0.1645], ["In", "2a", 0, 0, 0], ["In", "4i", 0.3337, 0, 0.6626], ["Sn", "2c", 0, 0, 0.5], ["Te", "4i", 0.1652, 0, 0.601], ["Te", "4i", 0.1703, 0, 0.0722], ["Te", "4i", 0.4931, 0, 0.2467]], "relaxed_in": "r²SCAN+rVV10", "before_relaxation": {"source": "a calculated one from the Alexandria database", "space_group": "C2/m", "cell": {"a": 20.2, "b": 4.427, "c": 9.326, "beta": 105.95}, "sites": [["Y", "4i", 0.3318, 0, 0.1642], ["In", "2a", 0, 0, 0], ["In", "4i", 0.3338, 0, 0.6632], ["Sn", "2c", 0, 0, 0.5], ["Te", "4i", 0.1646, 0, 0.603], ["Te", "4i", 0.171, 0, 0.0705], ["Te", "4i", 0.4913, 0, 0.2471]]}}, "values": {"formation_energy_eV_per_atom": -0.855, "energy_above_hull_meV_per_atom": 66, "cohesive_energy_eV_per_atom": 3.78, "band_gap_eV": 0.0, "states_at_fermi_level_per_eV_per_atom": 0.3, "unenhanced_sommerfeld_coefficient_mJ_per_K2_per_mol_of_atoms": 0.7, "density_g_per_cm3": 6.04, "volume_Å3_per_atom": 32.23, "magnetic_order": "none", "formation_energy_with_spin_orbit_eV_per_atom": -0.846, "band_gap_with_spin_orbit_eV": 0.0, "states_at_fermi_level_with_spin_orbit_per_eV_per_atom": 0.3, "dimensions_of_bonding": 3, "is_polar": false, "nearest_neighbours_Å": {"Y–Te": 3.07, "Sn–Te": 3.17, "In–Te": 3.19}, "neighbours": {"Y": "6 Te (2 at 3.07, 3 at 3.08 and 1 at 3.11 Å) [YTe₆ octahedron]", "In1": "6 Te (4 at 3.19 and 2 at 3.28 Å) [InTe₆ octahedron, angles 84 to 96°]", "In2": "6 Te at 3.25 to 3.32 Å [InTe₆ octahedron, angles 83 to 97°]", "Sn": "6 Te (2 at 3.17 and 4 at 3.18 Å) [SnTe₆ octahedron, angles 87 to 93°]", "Te1": "2 Y at 3.07 Å, 1 Sn at 3.17 Å and 3 In (1 at 3.25 and 2 at 3.28 Å)", "Te2": "3 Y (2 at 3.08 and 1 at 3.11 Å) and 3 In (1 at 3.28 and 2 at 3.30 Å)", "Te3": "1 Y at 3.08 Å, 2 Sn at 3.18 Å and 3 In (2 at 3.19 and 1 at 3.32 Å)"}, "lowest_mixture_of_other_formulas": [{"formula": "InTe", "space_group": "R3m", "share_of_atoms": 0.5, "formation_energy_eV_per_atom": -0.439, "structure_is_by_analogy": true}, {"formula": "Y2Te3", "space_group": "Fddd", "share_of_atoms": 0.417, "formation_energy_eV_per_atom": -1.685, "structure_is_from": "the Materials Project"}, {"formula": "Sn", "share_of_atoms": 0.083}], "energy_above_that_mixture_meV_per_atom": 66}, "notes_on_the_results": {"notes": ["Through its 6 Te, Y shares edges with 4 Y, 6 In and 2 Sn, and corners with 6 In. Through its 6 Te, In1 shares edges with 4 Y, 6 In and 2 Sn, and corners with 2 Y and 4 Sn. Through its 6 Te, In2 shares edges with 4 Y, 6 In and 2 Sn, and corners with 5 Y and 1 Sn. Through its 6 Te, Sn shares edges with 4 Y, 6 In and 2 Sn, and corners with 6 In.", "No lower state came from starting with parallel spins."], "on_the_method": {"known_error": "On compounds with a large volume per atom in our tests, it missed measured formation enthalpies by 0.06 eV per atom and volumes by 1.7% on average. Its competing phases and elements may have used any of our builds. Put on one zero, their energies agreed within 0.13 meV per atom in nine of ten, but about one magnetic run in fifty ended in another state."}}, "run_times": {"relaxation_and_ground_state": ["The learned potential PET-MAD, first guess at the structure, which DFT may not use (12 atoms): 13 s on 4 vCPUs (AMD EPYC).", "r²SCAN+rVV10 single point (12 atoms, 24 k-points, spin-polarised): 20 s on 4 vCPUs (AMD EPYC).", "r²SCAN+rVV10 single point, 3 runs (12 atoms, 96 k-points, light settings): from 7 s to 12 s (spin-polarised) on 16 vCPUs (AMD EPYC), summing to 30 s.", "r²SCAN+rVV10 relaxation, 2 runs (12 atoms): 19 s (108 k-points, 6 steps) and 30 s (288 k-points, 4 steps) on 16 vCPUs (AMD EPYC).", "r²SCAN+rVV10 single point with band energies (12 atoms, 135 k-points, bands at 178 k-points): 18 s on 16 vCPUs (AMD EPYC).", "r²SCAN+rVV10 single point with density of states (12 atoms, 80 k-points, 640-point k-mesh for the density of states): 28 s on 16 vCPUs (Intel Xeon).", "r²SCAN+rVV10+SOC single point with density of states (12 atoms, 80 k-points, 640-point k-mesh for the density of states): 73 s on 16 vCPUs (AMD EPYC).", "Together these used 55 vCPU-minutes."]}}